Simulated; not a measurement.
{"formula": "Ti4Fe5Zn", "space_group": "P4/mmm", "property": "electric field gradients and quadrupole couplings", "method": {"name": "r²SCAN", "program": "dft", "known_error": "In our tests on 74 crystals, none a known magnet or with a U, 83 quadrupole couplings lay typically 10% from the measured ones, but small ones can be far off, and in four salts with nearly degenerate d orbitals Fe's Mössbauer splittings were mostly 1.6 to 3 times too large."}, "notes": ["The gradients are for atoms at rest. Vzz is the tensor's principal value of largest size. A coupling is the size of eQVzz/h, for the isotope's tabulated quadrupole moment Q (Stone, IAEA, INDC(NDS)-0833, 2021). A site's number counts its element's sites in the structure's order.", "The gradients are those of the magnetic state, whose order, uneven filling of the orbitals or slight distortion can give a site a gradient or an asymmetry that the structure's symmetry forbids. Where it makes a site's atoms differ, the largest is given. An NQR line leaves out the hyperfine field of that order, which would split it.", "The remaining notes are on the crystal's structure and ground state.", "r²SCAN puts the magnetic metals Cr, Fe and Co too low in energy beside many of their compounds, so one that has been made can seem unstable, most of all where that element is among its competing phases.", "r²SCAN can give a metal moments that are too large, or that the real one lacks, and can choose the wrong order."], "values": {"sites": {"Ti1": {"Vzz_1e21_V_per_m2": -0.09, "asymmetry": 0.0, "isotope": "49Ti", "quadrupole_coupling_size_MHz": 0.524, "highest_NQR_line_MHz": 0.112}, "Ti2": {"Vzz_1e21_V_per_m2": 0.67, "asymmetry": 0.0, "isotope": "49Ti", "quadrupole_coupling_size_MHz": 3.99, "highest_NQR_line_MHz": 0.856}, "Fe1": {"Vzz_1e21_V_per_m2": -0.29, "asymmetry": 0.0}, "Fe2": {"Vzz_1e21_V_per_m2": -0.25, "asymmetry": 0.0}, "Fe3": {"Vzz_1e21_V_per_m2": 1.09, "asymmetry": 0.0}, "Zn": {"Vzz_1e21_V_per_m2": -0.73, "asymmetry": 0.0, "Vzz_axis": "along c", "isotope": "67Zn", "quadrupole_coupling_size_MHz": 2.15, "highest_NQR_line_MHz": 0.645}}}, "structure": {"cell": {"a": 3.03, "c": 14.663}, "sites": [["Ti", "2g", 0, 0, 0.1017], ["Ti", "2g", 0, 0, 0.305], ["Fe", "1c", 0.5, 0.5, 0], ["Fe", "2h", 0.5, 0.5, 0.2044], ["Fe", "2h", 0.5, 0.5, 0.4057], ["Zn", "1b", 0, 0, 0.5]], "relaxed_in": "r²SCAN", "starting_structure": "a calculated one from the Alexandria database"}, "ground_state": {"method": "r²SCAN", "program": "dft", "energy_above_hull_meV_per_atom": 98, "magnetic_order": "ferrimagnetic"}, "notes_on_the_results": {"notes": ["At Ti1, Ti2, Fe1, Fe2 and Fe3, a coarser mesh of k-points may change the gradient by up to a quarter, or by 0.04 × 10²¹ V/m² where it is small."]}, "run_times": {"this_property": ["r²SCAN single point with electric field gradients, 2 runs (10 atoms, spin-polarised): 59 s (1,350 k-points) and 76 s (2,888 k-points) on 16 vCPUs (AMD EPYC)."]}}